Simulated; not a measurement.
{"series": "A molecule breaks one of a surface atom's bonds (the etchant: HCl; the proton's relay: none; the surface: Si(100)-(2×1), with one Cl on each dimer atom; the site: 1; the bond: to *SiCl (a dimer bond); the atom's end groups: Cl; the atom's bonds to the solid: 3)", "what_changes": "the O atoms in its back bonds", "about": "These values are gathered from the members' own records, and the series may have further members that aren't given here. A pair of members is compared in the methods that have both. The methods disagree on it if two put it in opposite orders, each by more than any stated margin, and it's otherwise too close to tell if one is within that margin. Signs are counted likewise. A percentage is null where the mean size is within the margin. Agreement between methods doesn't show that they're right.", "quantities": [{"quantity": "the barrier from the lowest earlier minimum on the surface to the saddle, in eV", "methods_and_checks": ["Plane-wave PAW DFT on slabs in the DFT code, with no zero-point terms. A learned potential proposed the structures, r²SCAN+rVV10 converged them, and any other method is a single point on those. Where 17 saddles from the same search were set against experiments, mostly for small molecules on silicon and metals, r²SCAN+rVV10's energy from the gas was off by 0.38 eV on average (70% of their mean size), and too low in 16. Against seven measured activation energies of eliminations from silanes, halodisilanes and germanes in the gas, r²SCAN+rVV10 with zero-point terms was off by 0.18 eV on average (8%), and missed our mark on the changes between like reactions (0.28 eV off, or about 100% of their mean size). On those molecules ωB97M-V (7%) and CCSD(T) (5%) met our marks. The highest step of one atom's removal didn't predict the measured activation energies of eight whole etches of Si and SiO₂, and missed our mark. Three of those, all by halogens or their atoms, had a stage for which no path to a stable product was found, and the other five were off by 0.8 eV on average (about 80%). RPBE has no dispersion term, so can put a state that dispersion binds, as it does a large adsorbed molecule, far too high. The methods' agreement is therefore also counted without it. A value “on a cluster” is a hybrid's on the slab, corrected to the named method on a cluster that is cut from it, and so isn't independent of that hybrid's."], "members": [{"member": "0", "note": "Its own record lists a doubt.", "r²SCAN+rVV10": 1.67, "CCSD(T) on a cluster": 1.94, "HSE06-D3(BJ)": 1.83, "rev-vdW-DF2": 1.58, "RPBE": 2.27, "ωB97M-V": 1.89}, {"member": "2", "r²SCAN+rVV10": 1.75, "CCSD(T) on a cluster": 2.07, "HSE06-D3(BJ)": 1.92, "rev-vdW-DF2": 1.68, "RPBE": 2.29, "ωB97M-V": 2.01}], "agreement": {"margin": 0.03, "all methods but CCSD(T) on a cluster and RPBE": {"on_each_member's_sign": {"agree": 2, "disagree": 0}, "on_each_pair's_order": {"agree": 1, "disagree": 0}}, "all methods": {"on_each_member's_sign": {"agree": 2, "disagree": 0}, "on_each_pair's_order": {"agree": 0, "disagree": 0, "too_close_to_tell": 1}}, "HSE06-D3(BJ) against r²SCAN+rVV10": {"on_each_member's_sign": {"agree": 2, "disagree": 0}, "on_each_pair's_order": {"agree": 1, "disagree": 0}, "mean_difference": 0.165, "mean_absolute_difference_as_percent_of_the_mean_size": 9.6, "mean_absolute_difference_in_changes_between_members_as_percent_of_their_mean_size": 12.5}, "rev-vdW-DF2 against r²SCAN+rVV10": {"on_each_member's_sign": {"agree": 2, "disagree": 0}, "on_each_pair's_order": {"agree": 1, "disagree": 0}, "mean_difference": -0.08, "mean_absolute_difference_as_percent_of_the_mean_size": 4.7, "mean_absolute_difference_in_changes_between_members_as_percent_of_their_mean_size": 25.0}, "ωB97M-V against r²SCAN+rVV10": {"on_each_member's_sign": {"agree": 2, "disagree": 0}, "on_each_pair's_order": {"agree": 1, "disagree": 0}, "mean_difference": 0.24, "mean_absolute_difference_as_percent_of_the_mean_size": 14.0, "mean_absolute_difference_in_changes_between_members_as_percent_of_their_mean_size": 50.0}, "CCSD(T) on a cluster against r²SCAN+rVV10": {"on_each_member's_sign": {"agree": 2, "disagree": 0}, "on_each_pair's_order": {"agree": 1, "disagree": 0}, "mean_difference": 0.295, "mean_absolute_difference_as_percent_of_the_mean_size": 17.3, "mean_absolute_difference_in_changes_between_members_as_percent_of_their_mean_size": 62.5}, "RPBE against r²SCAN+rVV10": {"on_each_member's_sign": {"agree": 2, "disagree": 0}, "on_each_pair's_order": {"agree": 0, "disagree": 0, "too_close_to_tell": 1}, "mean_difference": 0.57, "mean_absolute_difference_as_percent_of_the_mean_size": 33.3, "mean_absolute_difference_in_changes_between_members_as_percent_of_their_mean_size": 75.0}}}, {"quantity": "the largest rise on the whole way from the reactants to the products, any desorption included, in eV", "methods_and_checks": ["Plane-wave PAW DFT on slabs in the DFT code, with no zero-point terms. A learned potential proposed the structures, r²SCAN+rVV10 converged them, and any other method is a single point on those. Where 17 saddles from the same search were set against experiments, mostly for small molecules on silicon and metals, r²SCAN+rVV10's energy from the gas was off by 0.38 eV on average (70% of their mean size), and too low in 16. Against seven measured activation energies of eliminations from silanes, halodisilanes and germanes in the gas, r²SCAN+rVV10 with zero-point terms was off by 0.18 eV on average (8%), and missed our mark on the changes between like reactions (0.28 eV off, or about 100% of their mean size). On those molecules ωB97M-V (7%) and CCSD(T) (5%) met our marks. The highest step of one atom's removal didn't predict the measured activation energies of eight whole etches of Si and SiO₂, and missed our mark. Three of those, all by halogens or their atoms, had a stage for which no path to a stable product was found, and the other five were off by 0.8 eV on average (about 80%). RPBE has no dispersion term, so can put a state that dispersion binds, as it does a large adsorbed molecule, far too high. The methods' agreement is therefore also counted without it. A value “on a cluster” is a hybrid's on the slab, corrected to the named method on a cluster that is cut from it, and so isn't independent of that hybrid's."], "members": [{"member": "0", "note": "Its own record lists a doubt.", "r²SCAN+rVV10": 1.67, "CCSD(T) on a cluster": 1.94, "HSE06-D3(BJ)": 1.83, "rev-vdW-DF2": 1.58, "RPBE": 2.32, "ωB97M-V": 1.89}, {"member": "2", "r²SCAN+rVV10": 1.75, "CCSD(T) on a cluster": 2.07, "HSE06-D3(BJ)": 1.92, "rev-vdW-DF2": 1.68, "RPBE": 2.33, "ωB97M-V": 2.01}], "agreement": {"margin": 0.03, "all methods but CCSD(T) on a cluster and RPBE": {"on_each_member's_sign": {"agree": 2, "disagree": 0}, "on_each_pair's_order": {"agree": 1, "disagree": 0}}, "all methods": {"on_each_member's_sign": {"agree": 2, "disagree": 0}, "on_each_pair's_order": {"agree": 0, "disagree": 0, "too_close_to_tell": 1}}, "HSE06-D3(BJ) against r²SCAN+rVV10": {"on_each_member's_sign": {"agree": 2, "disagree": 0}, "on_each_pair's_order": {"agree": 1, "disagree": 0}, "mean_difference": 0.165, "mean_absolute_difference_as_percent_of_the_mean_size": 9.6, "mean_absolute_difference_in_changes_between_members_as_percent_of_their_mean_size": 12.5}, "rev-vdW-DF2 against r²SCAN+rVV10": {"on_each_member's_sign": {"agree": 2, "disagree": 0}, "on_each_pair's_order": {"agree": 1, "disagree": 0}, "mean_difference": -0.08, "mean_absolute_difference_as_percent_of_the_mean_size": 4.7, "mean_absolute_difference_in_changes_between_members_as_percent_of_their_mean_size": 25.0}, "ωB97M-V against r²SCAN+rVV10": {"on_each_member's_sign": {"agree": 2, "disagree": 0}, "on_each_pair's_order": {"agree": 1, "disagree": 0}, "mean_difference": 0.24, "mean_absolute_difference_as_percent_of_the_mean_size": 14.0, "mean_absolute_difference_in_changes_between_members_as_percent_of_their_mean_size": 50.0}, "CCSD(T) on a cluster against r²SCAN+rVV10": {"on_each_member's_sign": {"agree": 2, "disagree": 0}, "on_each_pair's_order": {"agree": 1, "disagree": 0}, "mean_difference": 0.295, "mean_absolute_difference_as_percent_of_the_mean_size": 17.3, "mean_absolute_difference_in_changes_between_members_as_percent_of_their_mean_size": 62.5}, "RPBE against r²SCAN+rVV10": {"on_each_member's_sign": {"agree": 2, "disagree": 0}, "on_each_pair's_order": {"agree": 0, "disagree": 0, "too_close_to_tell": 1}, "mean_difference": 0.615, "mean_absolute_difference_as_percent_of_the_mean_size": 36.0, "mean_absolute_difference_in_changes_between_members_as_percent_of_their_mean_size": 87.5}}}, {"quantity": "the saddle's energy from the gas, in eV", "methods_and_checks": ["Plane-wave PAW DFT on slabs in the DFT code, with no zero-point terms. A learned potential proposed the structures, r²SCAN+rVV10 converged them, and any other method is a single point on those. Where 17 saddles from the same search were set against experiments, mostly for small molecules on silicon and metals, r²SCAN+rVV10's energy from the gas was off by 0.38 eV on average (70% of their mean size), and too low in 16. Against seven measured activation energies of eliminations from silanes, halodisilanes and germanes in the gas, r²SCAN+rVV10 with zero-point terms was off by 0.18 eV on average (8%), and missed our mark on the changes between like reactions (0.28 eV off, or about 100% of their mean size). On those molecules ωB97M-V (7%) and CCSD(T) (5%) met our marks. The highest step of one atom's removal didn't predict the measured activation energies of eight whole etches of Si and SiO₂, and missed our mark. Three of those, all by halogens or their atoms, had a stage for which no path to a stable product was found, and the other five were off by 0.8 eV on average (about 80%). RPBE has no dispersion term, so can put a state that dispersion binds, as it does a large adsorbed molecule, far too high. The methods' agreement is therefore also counted without it. A value “on a cluster” is a hybrid's on the slab, corrected to the named method on a cluster that is cut from it, and so isn't independent of that hybrid's."], "members": [{"member": "0", "note": "Its own record lists a doubt.", "r²SCAN+rVV10": 1.51, "CCSD(T) on a cluster": 1.79, "HSE06-D3(BJ)": 1.66, "rev-vdW-DF2": 1.44, "RPBE": 2.32, "ωB97M-V": 1.74}, {"member": "2", "r²SCAN+rVV10": 1.61, "CCSD(T) on a cluster": 1.94, "HSE06-D3(BJ)": 1.76, "rev-vdW-DF2": 1.56, "RPBE": 2.33, "ωB97M-V": 1.87}], "agreement": {"margin": 0.03, "all methods but CCSD(T) on a cluster and RPBE": {"on_each_member's_sign": {"agree": 2, "disagree": 0}, "on_each_pair's_order": {"agree": 1, "disagree": 0}}, "all methods": {"on_each_member's_sign": {"agree": 2, "disagree": 0}, "on_each_pair's_order": {"agree": 0, "disagree": 0, "too_close_to_tell": 1}}, "HSE06-D3(BJ) against r²SCAN+rVV10": {"on_each_member's_sign": {"agree": 2, "disagree": 0}, "on_each_pair's_order": {"agree": 1, "disagree": 0}, "mean_difference": 0.15, "mean_absolute_difference_as_percent_of_the_mean_size": 9.6, "mean_absolute_difference_in_changes_between_members_as_percent_of_their_mean_size": 0.0}, "rev-vdW-DF2 against r²SCAN+rVV10": {"on_each_member's_sign": {"agree": 2, "disagree": 0}, "on_each_pair's_order": {"agree": 1, "disagree": 0}, "mean_difference": -0.06, "mean_absolute_difference_as_percent_of_the_mean_size": 3.8, "mean_absolute_difference_in_changes_between_members_as_percent_of_their_mean_size": 20.0}, "ωB97M-V against r²SCAN+rVV10": {"on_each_member's_sign": {"agree": 2, "disagree": 0}, "on_each_pair's_order": {"agree": 1, "disagree": 0}, "mean_difference": 0.245, "mean_absolute_difference_as_percent_of_the_mean_size": 15.7, "mean_absolute_difference_in_changes_between_members_as_percent_of_their_mean_size": 30.0}, "CCSD(T) on a cluster against r²SCAN+rVV10": {"on_each_member's_sign": {"agree": 2, "disagree": 0}, "on_each_pair's_order": {"agree": 1, "disagree": 0}, "mean_difference": 0.305, "mean_absolute_difference_as_percent_of_the_mean_size": 19.6, "mean_absolute_difference_in_changes_between_members_as_percent_of_their_mean_size": 50.0}, "RPBE against r²SCAN+rVV10": {"on_each_member's_sign": {"agree": 2, "disagree": 0}, "on_each_pair's_order": {"agree": 0, "disagree": 0, "too_close_to_tell": 1}, "mean_difference": 0.765, "mean_absolute_difference_as_percent_of_the_mean_size": 49.0, "mean_absolute_difference_in_changes_between_members_as_percent_of_their_mean_size": 90.0}}}, {"quantity": "the adsorption energy, in eV", "methods_and_checks": ["Plane-wave PAW DFT on slabs in the DFT code, with no zero-point terms. A learned potential proposed the structures, r²SCAN+rVV10 converged them, and any other method is a single point on those. Where 17 saddles from the same search were set against experiments, mostly for small molecules on silicon and metals, r²SCAN+rVV10's energy from the gas was off by 0.38 eV on average (70% of their mean size), and too low in 16. Against seven measured activation energies of eliminations from silanes, halodisilanes and germanes in the gas, r²SCAN+rVV10 with zero-point terms was off by 0.18 eV on average (8%), and missed our mark on the changes between like reactions (0.28 eV off, or about 100% of their mean size). On those molecules ωB97M-V (7%) and CCSD(T) (5%) met our marks. The highest step of one atom's removal didn't predict the measured activation energies of eight whole etches of Si and SiO₂, and missed our mark. Three of those, all by halogens or their atoms, had a stage for which no path to a stable product was found, and the other five were off by 0.8 eV on average (about 80%). RPBE has no dispersion term, so can put a state that dispersion binds, as it does a large adsorbed molecule, far too high. The methods' agreement is therefore also counted without it. A value “on a cluster” is a hybrid's on the slab, corrected to the named method on a cluster that is cut from it, and so isn't independent of that hybrid's."], "members": [{"member": "0", "note": "Its own record lists a doubt.", "r²SCAN+rVV10": -0.15, "CCSD(T) on a cluster": -0.15, "HSE06-D3(BJ)": -0.17, "rev-vdW-DF2": -0.14, "RPBE": 0.04, "ωB97M-V": -0.15}, {"member": "2", "r²SCAN+rVV10": -0.14, "CCSD(T) on a cluster": -0.13, "HSE06-D3(BJ)": -0.15, "rev-vdW-DF2": -0.13, "RPBE": 0.04, "ωB97M-V": -0.14}], "agreement": {"margin": 0.03, "all methods but CCSD(T) on a cluster and RPBE": {"on_each_member's_sign": {"agree": 2, "disagree": 0}, "on_each_pair's_order": {"agree": 0, "disagree": 0, "too_close_to_tell": 1}}, "all methods": {"on_each_member's_sign": {"agree": 0, "disagree": 2}, "on_each_pair's_order": {"agree": 0, "disagree": 0, "too_close_to_tell": 1}}, "HSE06-D3(BJ) against r²SCAN+rVV10": {"on_each_member's_sign": {"agree": 2, "disagree": 0}, "on_each_pair's_order": {"agree": 0, "disagree": 0, "too_close_to_tell": 1}, "mean_difference": -0.015, "mean_absolute_difference_as_percent_of_the_mean_size": 10.3, "mean_absolute_difference_in_changes_between_members_as_percent_of_their_mean_size": null}, "rev-vdW-DF2 against r²SCAN+rVV10": {"on_each_member's_sign": {"agree": 2, "disagree": 0}, "on_each_pair's_order": {"agree": 0, "disagree": 0, "too_close_to_tell": 1}, "mean_difference": 0.01, "mean_absolute_difference_as_percent_of_the_mean_size": 6.9, "mean_absolute_difference_in_changes_between_members_as_percent_of_their_mean_size": null}, "ωB97M-V against r²SCAN+rVV10": {"on_each_member's_sign": {"agree": 2, "disagree": 0}, "on_each_pair's_order": {"agree": 0, "disagree": 0, "too_close_to_tell": 1}, "mean_difference": 0.0, "mean_absolute_difference_as_percent_of_the_mean_size": 0.0, "mean_absolute_difference_in_changes_between_members_as_percent_of_their_mean_size": null}, "CCSD(T) on a cluster against r²SCAN+rVV10": {"on_each_member's_sign": {"agree": 2, "disagree": 0}, "on_each_pair's_order": {"agree": 0, "disagree": 0, "too_close_to_tell": 1}, "mean_difference": 0.005, "mean_absolute_difference_as_percent_of_the_mean_size": 3.4, "mean_absolute_difference_in_changes_between_members_as_percent_of_their_mean_size": null}, "RPBE against r²SCAN+rVV10": {"on_each_member's_sign": {"agree": 0, "disagree": 2}, "on_each_pair's_order": {"agree": 0, "disagree": 0, "too_close_to_tell": 1}, "mean_difference": 0.185, "mean_absolute_difference_as_percent_of_the_mean_size": 127.6, "mean_absolute_difference_in_changes_between_members_as_percent_of_their_mean_size": null}}}, {"quantity": "the reaction energy, in eV", "methods_and_checks": ["Plane-wave PAW DFT on slabs in the DFT code, with no zero-point terms. A learned potential proposed the structures, r²SCAN+rVV10 converged them, and any other method is a single point on those. Where 17 saddles from the same search were set against experiments, mostly for small molecules on silicon and metals, r²SCAN+rVV10's energy from the gas was off by 0.38 eV on average (70% of their mean size), and too low in 16. Against seven measured activation energies of eliminations from silanes, halodisilanes and germanes in the gas, r²SCAN+rVV10 with zero-point terms was off by 0.18 eV on average (8%), and missed our mark on the changes between like reactions (0.28 eV off, or about 100% of their mean size). On those molecules ωB97M-V (7%) and CCSD(T) (5%) met our marks. The highest step of one atom's removal didn't predict the measured activation energies of eight whole etches of Si and SiO₂, and missed our mark. Three of those, all by halogens or their atoms, had a stage for which no path to a stable product was found, and the other five were off by 0.8 eV on average (about 80%). RPBE has no dispersion term, so can put a state that dispersion binds, as it does a large adsorbed molecule, far too high. The methods' agreement is therefore also counted without it. A value “on a cluster” is a hybrid's on the slab, corrected to the named method on a cluster that is cut from it, and so isn't independent of that hybrid's."], "members": [{"member": "0", "note": "Its own record lists a doubt. It's to the lowest product found. The path's own is -0.10 eV in r²SCAN+rVV10. ", "r²SCAN+rVV10": -0.37, "CCSD(T) on a cluster": -0.43, "HSE06-D3(BJ)": -0.35, "rev-vdW-DF2": -0.28, "RPBE": 0.66, "ωB97M-V": -0.53}, {"member": "2", "note": "It's to the lowest product found. The path's own is -0.73 eV in r²SCAN+rVV10. ", "r²SCAN+rVV10": -0.87, "CCSD(T) on a cluster": -0.98, "HSE06-D3(BJ)": -0.79, "rev-vdW-DF2": -0.78, "RPBE": 0.01, "ωB97M-V": -1.03}], "agreement": {"margin": 0.03, "all methods but CCSD(T) on a cluster and RPBE": {"on_each_member's_sign": {"agree": 2, "disagree": 0}, "on_each_pair's_order": {"agree": 1, "disagree": 0}}, "all methods": {"on_each_member's_sign": {"agree": 0, "disagree": 1, "too_close_to_tell": 1}, "on_each_pair's_order": {"agree": 1, "disagree": 0}}, "HSE06-D3(BJ) against r²SCAN+rVV10": {"on_each_member's_sign": {"agree": 2, "disagree": 0}, "on_each_pair's_order": {"agree": 1, "disagree": 0}, "mean_difference": 0.05, "mean_absolute_difference_as_percent_of_the_mean_size": 8.1, "mean_absolute_difference_in_changes_between_members_as_percent_of_their_mean_size": 12.0}, "rev-vdW-DF2 against r²SCAN+rVV10": {"on_each_member's_sign": {"agree": 2, "disagree": 0}, "on_each_pair's_order": {"agree": 1, "disagree": 0}, "mean_difference": 0.09, "mean_absolute_difference_as_percent_of_the_mean_size": 14.5, "mean_absolute_difference_in_changes_between_members_as_percent_of_their_mean_size": 0.0}, "ωB97M-V against r²SCAN+rVV10": {"on_each_member's_sign": {"agree": 2, "disagree": 0}, "on_each_pair's_order": {"agree": 1, "disagree": 0}, "mean_difference": -0.16, "mean_absolute_difference_as_percent_of_the_mean_size": 25.8, "mean_absolute_difference_in_changes_between_members_as_percent_of_their_mean_size": 0.0}, "CCSD(T) on a cluster against r²SCAN+rVV10": {"on_each_member's_sign": {"agree": 2, "disagree": 0}, "on_each_pair's_order": {"agree": 1, "disagree": 0}, "mean_difference": -0.085, "mean_absolute_difference_as_percent_of_the_mean_size": 13.7, "mean_absolute_difference_in_changes_between_members_as_percent_of_their_mean_size": 10.0}, "RPBE against r²SCAN+rVV10": {"on_each_member's_sign": {"agree": 0, "disagree": 1, "too_close_to_tell": 1}, "on_each_pair's_order": {"agree": 1, "disagree": 0}, "mean_difference": 0.955, "mean_absolute_difference_as_percent_of_the_mean_size": 154.0, "mean_absolute_difference_in_changes_between_members_as_percent_of_their_mean_size": 30.0}}}]}